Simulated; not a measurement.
{"formula": "YbS", "space_group": "Fm-3m", "property": "the elastic constants, and the bulk, shear and Young's moduli", "method": {"name": "small strains, starting from the crystal as relaxed in revPBE+D3", "program": "our DFT code", "run_in": "revPBE+D3", "as_run": ["Our DFT code strained the relaxed crystal, in revPBE+D3."], "in_general": "The cell is strained slightly along each independent direction, its atoms are relaxed, and the elastic constants are read from the stresses, in the ground state's own method and magnetic order. The moduli are Hill's means for a dense polycrystal at 0 K. They say how a perfect crystal gives at first, and nothing of when it yields or breaks. Our DFT code, VASP or ABINIT gives the forces and stresses, and our own scripts fit the constants to them. Outside our DFT code they also relax the atoms, and they correct VASP's stress for its cutoff."}, "notes": ["Our DFT code strained the relaxed crystal, in revPBE+D3."], "structure": {"cell": {"a": 5.466}, "sites": [["Yb", "4a", 0, 0, 0], ["S", "4b", 0.5, 0.5, 0.5]], "relaxed_in": "revPBE+D3", "starting_structure": "a measured one from the Crystallography Open Database"}, "values": {"bulk_modulus_in_GPa": 69, "shear_modulus_in_GPa": 58, "Young's_modulus_in_GPa": 135}, "notes_on_the_results": {"notes": ["Elastic constants in GPa (atoms relaxed under strains of about 2%): C₁₁ = 203, C₁₂ = 1.9, C₄₄ = 39.0.", "A polycrystal, by Hill's mean: bulk modulus 68.8 GPa, shear modulus 57.6 GPa, Young's modulus 135 GPa, Poisson's ratio 0.17."]}, "run_times": {"this_calculation": ["Our DFT code, revPBE+D3 relaxation in a fixed cell for the elastic constants, 2 runs (2 atoms, 21×21×21 k-mesh, 1 step): 4 to 6 s each on 16 vCPUs (Intel Xeon)."]}}